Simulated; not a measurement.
{"formula": "CuMnTe4O10", "space_group": "P4_2/nbc", "property": "lattice thermal conductivity", "of": {"temperature_K": 600}, "method": {"name": "the phonons' Boltzmann equation with three-phonon, four-phonon and isotope scattering but none by spins, and wave-like tunnelling between branches, on forces from r²SCAN+U", "program": "The DFT code, phono3py 4.13 and FourPhonon 1.3, with our own scripts for the force constants", "known_error": "In our tests near 300 K, some in PBEsol, crystals that were too anharmonic for this method or had imaginary modes came out at 0.3 to 4 times the measured value."}, "notes": ["The crystal is taken as perfectly ordered, and any mixing of its elements on one kind of site, as in a solid solution, would usually lower the conductivity, and greatly if their masses differ widely.", "The forces are those of the antiferromagnetic state that was calculated, at 0 K. Heat that the spins carry is left out, and so is their scattering of phonons. That scattering would lower the lattice's part, above all where the spins are disordered. In our test at 300 K, MnF₂, MnO and MnTe, and NiO and Fe₂O₃ with a U, came out at 0.7 to 1.4 times their measured conductivities, but Cr₂O₃ at 3.4 times.", "An element's sites are numbered in the order in which the structure lists them.", "Wavevectors q are in the reciprocal axes of the conventional cell.", "The values leave out spin–orbit coupling.", "The remaining notes are on the crystal's structure and ground state.", "r²SCAN+U can choose the wrong magnetic order, or give one to a crystal that really has none."], "caution": "Some of these results are doubtful; see the notes after them.", "structure": {"origin_choice": 2, "cell": {"a": 8.799, "c": 12.725}, "sites": [["Cu", "4c", 0.25, 0.25, 0.25], ["Mn", "4a", 0.25, 0.25, 0], ["Te", "16k", 0.0378, 0.5703, 0.1174], ["O", "8j", 0.5477, 0.5477, 0.25], ["O", "16k", 0.0215, 0.1214, 0.9515], ["O", "16k", 0.1152, 0.1705, 0.3619]], "relaxed_in": "r²SCAN+U (U = 1.7 eV on Mn)", "starting_structure": "a calculated one from the Materials Project"}, "values": {"conductivity_W_per_m_K": null}, "ground_state": {"method": "r²SCAN+U", "program": "dft", "energy_above_hull_meV_per_atom": 0, "magnetic_order": "antiferromagnetic", "kind_of_order_is_decided_in_this_method": false}, "notes_on_the_results": {"notes": ["The conductivity isn't settled, since at 600 K the calculated widths of its phonons are on average 8.3% of their frequencies, and we trust this perturbation theory only up to 8%. The fitted force constants give no imaginary phonon.", "The solution itself came to 1.08 W/(m K), as a mean over directions. That and the figures below may be far off, and count as no values. In our tests, crystals that were too anharmonic mostly came out at 0.4 to 0.9 times their measured conductivities, but CuI at 4 times. The force constants were fitted to the forces in 22 randomly displaced supercells, with Born charges found by perturbation theory with PBEsol+U, on the crystal as relaxed in that, with a U of 7 eV on Cu and 3.9 eV on Mn.", "By direction, the solution came to 0.84 W/(m K) in the plane of a and b, and 1.57 along c.", "The heat capacity is 2.51 MJ/(m³ K). In displacements as large as classical thermal motion's, the cubic forces are 22% of the harmonic ones. The strongest bonds set that figure, which says little of a loosely held atom. Over all the modes, most of which carry little heat, the phonons' widths are on average 8.3% of their frequencies. Four-phonon collisions make 24% of the scattering of those that carry the heat.", "Half of the heat is carried by phonons below 36 cm⁻¹, and nine tenths below 330, in a spectrum that reaches 763 and whose widest gap runs from 493 to 566. Half is carried by free paths of over 7.6 nm, in modes that hold 0.52% of the heat capacity. Half is carried by phonons that are faster than 2.0 km/s, and half by those that live longer than 4.1 ps. These medians follow whichever modes still carry the heat, so more scattering can raise them.", "By frequency, in steps of 50 cm⁻¹ from zero, the shares of the heat are 61, 19, 4, 2, 2, 1, 1, 2 and 2%, with 5% above 450. By branch, counted from the lowest at each wavevector, the first 6 carry 23, 22, 13, 1, 1 and 1%, and the other 186 together 39%.", "These are the 8 modes with the largest shares of the heat on this mesh of 75 wavevectors, each with its number of equivalent wavevectors, its frequency, speed and lifetime, and their joint share: branch 3 at q = (1/5, 0, 0), ×4, 26 cm⁻¹, 3.2 km/s, 9.4 ps, 8.4%; branch 2 at q = (1/5, 0, 0), ×4, 19 cm⁻¹, 2.4 km/s, 12 ps, 5.9%; branch 2 at q = (1/5, 0, 1/3), ×8, 28 cm⁻¹, 2.1 km/s, 5.9 ps, 4.2%; branch 1 at q = (1/5, 1/5, 1/3), ×8, 27 cm⁻¹, 2.0 km/s, 6.6 ps, 3.9%; branch 1 at q = (1/5, 0, 0), ×4, 18 cm⁻¹, 2.2 km/s, 8.5 ps, 3.6%; branch 3 at q = (1/5, 1/5, 0), ×4, 39 cm⁻¹, 3.1 km/s, 4.6 ps, 3.4%; branch 7 at q = (1/5, 0, 1/3), ×8, 54 cm⁻¹, 4.2 km/s, 1.1 ps, 3.3%; branch 1 at q = (1/5, 1/5, 0), ×4, 17 cm⁻¹, 1.5 km/s, 19 ps, 3.1%. The modes nearest Γ also stand for the longer waves that the mesh misses, so their shares, and those of the lowest frequencies, depend on the mesh. The four-phonon rates are sampled at random, so the lifetime and share of a mode that is scattered mostly that way can be far off.", "It would be 18% higher without four-phonon scattering, 1% higher with one isotope of each element, and the same by relaxation times. Tunnelling between modes gives 58% of it, or 0.63 W/(m K), which is left out of the shares of the heat above. Our own correction for the longest sound waves, which phono3py's mesh samples poorly, gives 8% of the conductivity. In grains of 100 nm, whose walls scatter every phonon, it is 1.03 W/(m K), or 95% as much. That includes 0.63 W/(m K) of tunnelling, which was calculated again with the walls' scattering added to the modes' widths. Of the heat in those grains, tunnelling aside, half is carried below 39 cm⁻¹ and nine tenths below 358, and the lowest three branches carry 54%. With tunnelling, the conductivity within such a grain is 0.79 W/(m K) along a, 0.79 along b and 1.53 along c. Tunnelling isn't calculated again for the mean values without four-phonon scattering and with one isotope of each element, but is held at 0.63 W/(m K).", "By the fitted force constants, the lowest optical mode at Γ is 35 cm⁻¹, moving the atoms mostly perpendicular to c, with 76% of its kinetic energy on Te and 24% on O (11% on O1); and the lowest mode of the waves that double the cell, at Z, is 29 cm⁻¹, moving the atoms mostly perpendicular to c, with 66% of its kinetic energy on Te and 22% on O. Under 40 cm⁻¹ the fit can be off by tens of cm⁻¹, and can hide a weak instability. A mode can be low because its atoms are heavy, so these shares needn't show which atom is held most loosely.", "At 600 K its phonons are strongly damped. Heat then also shifts their frequencies, which is left out, and can change the value by a third or more.", "A separate calculation of its harmonic spectrum, by frozen waves, found no imaginary mode at its own wavevectors.", "The remaining notes are on the crystal's structure and ground state.", "The magnetic order is undecided, since the lowest states are too close to rank with confidence.", "The crystal has moments on Cu, which has no U, and in our tests on such compounds the gap in r²SCAN+U was typically a third of HSE06's."]}, "run_times": {"this_property": ["Drawing of randomly displaced supercells: 6 s on 4 vCPUs (Intel Xeon).", "r²SCAN+U single point, 24 runs (spin-polarised): from 85 s (256 atoms, 2 k-points) to 6.0 min (256 atoms, 4 k-points) on 16 vCPUs, summing to 87 min.", "r²SCAN+U single point, 2 runs (320 atoms, 2×2×2 k-mesh, spin-polarised): 8.9 to 9.3 min each on 32 vCPUs (Intel Xeon).", "PBEsol+U single point, 3 runs (64 atoms, spin-polarised): from 21 s (18 k-points) to 62 s (36 k-points) on 16 vCPUs, summing to 1.7 min.", "PBEsol+U search for the lowest filling of the orbitals (64 atoms, 4 k-points, spin-polarised, light settings): 1.7 min on 4 vCPUs (Intel Xeon).", "PBEsol+U relaxation (64 atoms, 18 k-points, spin-polarised, 7 steps): 42 s on 16 vCPUs (AMD EPYC).", "PBEsol+U single point with band energies, 2 runs (64 atoms, 36 k-points, spin-polarised): 50 s (bands at 16 k-points) and 68 s (bands at 6 k-points) on 16 vCPUs.", "PBEsol+U DFPT permittivity and Born charges with their ground state (64 atoms, 3×3×3 k-mesh, further k-points of its own for the field's response, spin-polarised): 6.8 min on 16 vCPUs (Intel Xeon).", "phono3py and FourPhonon, phonon Boltzmann transport with three-phonon scattering and randomly sampled four-phonon processes, after a fit of force constants to given forces (64 atoms, 75 three-phonon q-points): 6.5 min on 16 vCPUs (AMD EPYC).", "Together these used 38 vCPU-hours."]}}